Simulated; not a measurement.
{"formula": "TiAl3", "space_group": "I4/mmm", "property": "relaxed structure and ground state", "method": {"name": "PBE0", "program": "dft", "in_general": "The crystal is relaxed with density functional theory in a plane-wave PAW code, using PBE0, a hybrid functional with a quarter of exact exchange, with spin. DFT starts from a learned potential's guess (PET-MAD or PET-OMat) where that lies near the starting structure, and from the starting structure too where the guess goes far. A few collinear magnetic orders are tried wherever a moment survives, and the relaxation keeps the starting symmetry unless such an order lowers it. All this is at 0 K, for perfectly ordered crystals, without zero-point energy, spin–orbit coupling, a Hubbard U or long-range dispersion forces. Here r²SCAN relaxes each crystal first and searches its magnetic orders. PBE0 then relaxes it again on a coarser k-mesh, and its energy is corrected to the usual mesh by the change that r²SCAN shows between the two. In HSE06, where we tested it, that leaves an error of about 2 meV per atom in an insulator, and up to 20 in a metal. Where both functionals give a crystal no moments and a gap of over 0.15 eV, and r²SCAN shows that the coarser mesh displaces its structure, that is corrected in the same way."}, "notes": ["PBE0 began from r²SCAN's result, and ran on a coarser k-mesh. Its energy is corrected to the usual mesh by the change that r²SCAN shows between the two, which in a metal leaves it uncertain by 5 to 20 meV per atom."], "values": {"volume_Å3_per_atom": 15.61, "density_g_per_cm3": 3.43, "band_gap_eV": 0.0, "magnetic_order": "none"}, "structure": {"cell": {"a": 3.81, "c": 8.603}, "sites": [["Ti", "2a", 0, 0, 0], ["Al", "2b", 0, 0, 0.5], ["Al", "4d", 0, 0.5, 0.25]], "relaxed_in": "PBE0", "starting_structure": "a calculated one from the Materials Project", "before_relaxation": {"space_group": "I4/mmm", "cell": {"a": 3.822, "c": 8.561}, "sites": [["Ti", "2a", 0, 0, 0], ["Al", "2b", 0, 0, 0.5], ["Al", "4d", 0, 0.5, 0.25]]}}, "notes_on_the_results": {"notes": ["Relaxed TiAl₃: space group I4/mmm, 4 atoms in the primitive cell, 15.61 Å³ per atom, 3.43 g/cm³", "Neighbours: Ti has 12 Al (4 at 2.69 and 8 at 2.87 Å) [cuboctahedron]. Al1 has 4 Ti at 2.69 Å and 8 Al at 2.87 Å [cuboctahedron]. Al2 has 8 Al (4 at 2.69 and 4 at 2.87 Å) and 4 Ti at 2.87 Å [cuboctahedron]. The shortest Ti–Ti distance is 3.81 Å.", "Formation energy: −0.454 eV per atom, from ω-Ti (space group P6/mmm; PBE0 puts this form 12 meV per atom lower than hcp Ti) and fcc Al (space group Fm-3m).", "Magnetism: no moments. No lower state with moments came from a search in r²SCAN, or from a start with high spins in PBE0.", "r²SCAN had relaxed the crystal to 15.65 Å³ per atom.", "Band gap (PBE0): none, so it is a metal."]}, "run_times": {"this_calculation": ["r²SCAN single point, 9 runs: from 3 s (4 atoms, 147 k-points, spin-polarised) to 10 s (8 atoms, 256 k-points, spin-polarised, light settings) on 4 vCPUs, summing to 48 s.", "r²SCAN relaxation, 2 runs (4 atoms): 6 s (600 k-points, 4 steps) and 12 s (3,456 k-points, 5 steps) on 4 vCPUs.", "PBE0 single point, 3 runs (4 atoms, 432 k-points): from 45 s to 2.6 min (spin-polarised) on 16 vCPUs (AMD EPYC), summing to 5.3 min.", "PBE0 relaxation (4 atoms, 432 k-points, 4 steps): 58 s on 16 vCPUs (AMD EPYC).", "Together these used 1.7 vCPU-hours."]}}